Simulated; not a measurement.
{"formula": "C20H31N8O11V3Zn2", "space_group": "P1", "property": "surface energy and band edges", "of": {"face": "(1 0 0)", "terminations": ["HN, with C at 0.31 Å, CH (out of ZnCH2) at 0.55 Å, C at 1.03 Å, N at 1.18 Å, 2 H at 1.38 Å, H (out of OH) at 1.63 Å, CH (out of OCH) at 1.87 Å, H at 2.07 Å, N (out of VN) at 2.24 Å and CH2 at 2.45 Å beneath it as cut", "V (out of VN), with O (out of OCH) at 0.30 Å, O (out of OH) at 0.59 Å, O at 0.90 Å, ZnH (out of ZnCH2) at 1.70 Å, O at 2.06 Å and VO at 2.36 Å beneath it as cut"]}, "method": {"name": "r²SCAN+rVV10 on a slab", "program": "dft"}, "notes": ["The cut isn't flat, but goes round some atoms.", "The cut breaks 2.3 Zn–N (1.99 Å) and 1.2 V–O (1.80 Å) bonds per nm², for the two new faces together.", "The slab's two sides differ, so its energy and stress are their means, and any pair of numbers is in the order of the terminations.", "The slab is bare and stoichiometric. A learned potential (PET-OMat) chose its cut.", "The remaining notes are on the crystal's structure and ground state.", "The gap in r²SCAN+rVV10 is typically 20 to 30% too narrow, by our tests."], "caution": "Some of these results are doubtful; see the notes after them.", "values": {"mean_surface_energy_J_per_m2": null, "ionisation_energy_eV": null, "electron_affinity_eV": null}, "structure": {"cell": {"a": 8.271, "b": 9.644, "c": 9.69, "alpha": 67.17, "beta": 83.82, "gamma": 83.66}, "sites": [["Zn", "1a", 0.0072, 0.0034, -0.0042], ["Zn", "1a", 0.2169, 0.2084, 0.6722], ["V", "1a", 0.1379, 0.9358, 0.5697], ["V", "1a", 0.4255, 0.1043, 0.3488], ["V", "1a", 0.847, 0.1006, 0.3066], ["C", "1a", 0.0145, 0.4091, 0.4161], ["C", "1a", 0.0389, 0.5091, 0.5777], ["C", "1a", 0.1986, 0.6959, 0.0519], ["C", "1a", 0.2305, 0.8005, 0.2083], ["C", "1a", 0.2863, 0.5927, 0.1642], ["C", "1a", 0.3928, 0.5967, 0.3985], ["C", "1a", 0.455, 0.3088, 0.8088], ["C", "1a", 0.5444, 0.9228, 0.9279], ["C", "1a", 0.5514, 0.6402, 0.8043], ["C", "1a", 0.5871, 0.2397, 0.6374], ["C", "1a", 0.5693, 0.636, 0.3711], ["C", "1a", 0.5773, 0.8078, 0.7316], ["C", "1a", 0.6507, 0.9695, 0.9965], ["C", "1a", 0.6824, 0.373, 0.9178], ["C", "1a", 0.6656, 0.5755, 0.261], ["C", "1a", 0.6996, 0.2797, 0.7058], ["C", "1a", 0.7081, 0.5409, 0.8509], ["C", "1a", 0.7952, 0.8794, 0.8455], ["C", "1a", 0.8428, 0.6124, 0.2327], ["C", "1a", 0.9482, 0.6116, 0.4681], ["O", "1a", 0.0874, 0.1892, 0.8651], ["O", "1a", 0.1372, 0.3624, 0.0274], ["O", "1a", 0.0935, 0.7636, 0.6612], ["O", "1a", 0.1748, 0.0057, 0.6972], ["O", "1a", 0.3159, 0.9366, 0.4468], ["O", "1a", 0.3532, 0.2261, 0.4239], ["O", "1a", 0.3887, 0.1729, 0.1709], ["O", "1a", 0.641, 0.0595, 0.3718], ["O", "1a", 0.8574, 0.2817, 0.2157], ["O", "1a", 0.9173, 0.0127, 0.1919], ["O", "1a", 0.9699, 0.0422, 0.4632], ["N", "1a", 0.0801, 0.3838, 0.5432], ["N", "1a", 0.164, 0.8251, 0.0814], ["N", "1a", 0.3053, 0.6612, 0.2617], ["N", "1a", 0.4342, 0.2584, 0.7029], ["N", "1a", 0.6136, 0.3229, 0.8139], ["N", "1a", 0.638, 0.8665, 0.8327], ["N", "1a", 0.8073, 0.9423, 0.9435], ["N", "1a", 0.9329, 0.5459, 0.3674], ["H", "1a", 0.0229, 0.3334, 0.3576], ["H", "1a", 0.0354, 0.3426, 0.0907], ["H", "1a", 0.0788, 0.5188, 0.6755], ["H", "1a", 0.1066, 0.2533, 0.918], ["H", "1a", 0.1581, 0.6854, 0.9544], ["H", "1a", 0.2207, 0.2938, 0.0907], ["H", "1a", 0.2263, 0.8787, 0.2639], ["H", "1a", 0.3316, 0.4773, 0.1868], ["H", "1a", 0.3272, 0.6389, 0.4799], ["H", "1a", 0.3601, 0.3335, 0.8831], ["H", "1a", 0.3858, 0.4749, 0.4402], ["H", "1a", 0.4131, 0.928, 0.9345], ["H", "1a", 0.4622, 0.6196, 0.9008], ["H", "1a", 0.463, 0.8731, 0.6941], ["H", "1a", 0.4953, 0.6124, 0.7218], ["H", "1a", 0.5746, 0.7586, 0.3317], ["H", "1a", 0.6045, 0.1982, 0.5481], ["H", "1a", 0.599, 0.3442, 0.0185], ["H", "1a", 0.612, 0.6255, 0.1522], ["H", "1a", 0.625, 1.0224, 0.077], ["H", "1a", 0.6227, 0.5863, 0.4801], ["H", "1a", 0.6595, 0.4532, 0.3001], ["H", "1a", 0.6647, 0.8318, 0.6339], ["H", "1a", 0.7623, 0.5655, 0.9363], ["H", "1a", 0.7981, 0.3069, 0.9482], ["H", "1a", 0.7979, 0.5648, 0.7547], ["H", "1a", 0.8308, 0.2771, 0.6922], ["H", "1a", 0.8516, 0.7339, 0.1917], ["H", "1a", 0.8951, 0.8407, 0.7847], ["H", "1a", 0.9054, 0.5712, 0.1497], ["H", "1a", 0.8978, 0.7247, 0.4499]], "relaxed_in": "r²SCAN+rVV10", "starting_structure": "a measured one from the Crystallography Open Database", "slab": {"atoms": 225, "thickness_A": 24.6, "surface_cell": {"a": 9.64, "b": 9.69, "gamma": 67.2}}}, "ground_state": {"method": "r²SCAN+rVV10", "program": "dft", "energy_above_hull_meV_per_atom": 135, "magnetic_order": "none"}, "notes_on_the_results": {"notes": ["As cut, the slab seems to have an electric field inside, from a polar cut or from charge that passes between its sides, and it wasn't relaxed. Another termination of this face needn't have one. Such a field tilts a slab's levels, and makes its energy depend on its thickness. So its figures are unreliable, and none is given as a value.", "The remaining notes are on the crystal's structure and ground state.", "Its volume ends 6% smaller than in the measured structure from which it began."], "on_the_method": {"known_error": "None applies, since it gives no value."}}, "run_times": {"this_property": ["The learned potential PET-OMat, first guess at the structure, which DFT may not use (75 atoms): 74 s on 4 vCPUs (AMD EPYC).", "The learned potential PET-OMat, screening and relaxations of candidate slabs, 10 runs: from 6 s (at most 128 atoms) to 25 min (at most 200 atoms, 11 faces) on 16 vCPUs, summing to 66 min.", "r²SCAN+rVV10 single point, 23 runs: from 15 s (75 atoms, 16 k-points) to 11 min (225 atoms, 42 k-points, cell with vacuum) on 16 vCPUs, summing to 91 min.", "r²SCAN+rVV10 relaxation in a fixed cell, 6 runs (cell with vacuum): from 1.8 min (150 atoms, 4 k-points, 14 steps) to 32 min (225 atoms, 16 k-points, 36 steps) on 16 vCPUs (AMD EPYC), summing to 60 min.", "HSE06 single point with band energies (75 atoms, 12 k-points, bands at 1 k-point): 46 s on 32 vCPUs (AMD EPYC).", "r²SCAN+rVV10 single point with band energies, 3 runs: from 12 s (75 atoms, 12 k-points, bands at 1 k-point) to 7.8 min (225 atoms, 30 k-points, bands at 14 k-points, cell with vacuum) on 16 vCPUs (AMD EPYC), summing to 8.4 min.", "HSE06 single point (150 atoms, 9 k-points, cell with vacuum): 10 min on 16 vCPUs (AMD EPYC).", "Together these used 63 vCPU-hours.", "These runs were for 5 cuts of its faces together."]}}